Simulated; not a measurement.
{"formula": "Sc3IrPd2Sn3", "space_group": "P-62m", "property": "Mössbauer parameters", "of": {"nucleus": "119Sn"}, "method": {"name": "r²SCAN", "program": "dft", "known_error": "In our tests its isomer shifts missed 27 measured ones by 0.12 mm/s on average, and its splittings were typically a quarter off, and too large for tin(II)."}, "notes": ["The parameters are for atoms at rest. Velocities are for the γ ray of 23.87 keV. The splitting has the sign of eQVzz, for the excited level's tabulated quadrupole moment Q of −132 mb (Stone, IAEA, INDC(NDS)-0833, 2021).", "The isomer shift is against CaSnO₃ or SnO₂, from the density at the nucleus by a straight line that is fitted to the measured shifts of 27 sites. How well it ranks similar crystals hasn't been tested.", "Spin–orbit coupling is left out, which can move the gradients at and beside Ir and Sn. In our tests it moved some heavy elements' by next to nothing, and Bi's in Bi₂Se₃ by over half."], "structure": {"cell": {"a": 7.48, "c": 3.589}, "sites": [["Sc", "3f", 0.3876, 0, 0], ["Ir", "1a", 0, 0, 0], ["Pd", "2d", "1/3", "2/3", 0.5], ["Sn", "3g", 0.7269, 0, 0.5]], "relaxed_in": "r²SCAN", "starting_structure": "a calculated one from the Open Quantum Materials Database"}, "values": {"sites": {"Sn": {"isomer_shift_mm_per_s": 1.58, "quadrupole_splitting_mm_per_s": -0.79, "Vzz_1e21_V_per_m2": 9.28, "asymmetry": 0.45, "Vzz_axis": "along c"}}}, "ground_state": {"method": "r²SCAN", "program": "dft", "energy_above_hull_meV_per_atom": 0, "magnetic_order": "none"}, "notes_on_the_results": {"notes": ["By Löwdin's projections, Sn's valence shell holds 1.39 s and 3.11 p electrons, of which the p orbital along the axis of Vzz holds 0.95 electrons, and the two across it 1.08 each on average. These counts move charge from anions to cations, so they compare only between sites with like neighbours, and to about 0.03 electron. In our tests an imbalance of under 0.2 electron followed the gradient poorly. In a few test crystals an s electron was worth about +3.6 mm/s of shift, and a p electron −0.4."]}, "run_times": {"this_property": ["r²SCAN single point with electric field gradients (9 atoms, 2,783 k-points): 21 s on 16 vCPUs (AMD EPYC).", "r²SCAN single point with electric field gradients (9 atoms, 1,458 k-points): 44 s on 4 vCPUs (AMD EPYC).", "r²SCAN single point (9 atoms, 686 k-points): 31 s on 4 vCPUs (AMD EPYC).", "Together these used 11 vCPU-minutes."]}}